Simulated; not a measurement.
{"formula": "Mg3V2O8", "space_group": "R-3m", "property": "band gap under pressure", "method": {"name": "r²SCAN, from cells of slightly less and more volume with the shape and atoms relaxed, at 0 K", "program": "dft", "known_error": "In our tests of r²SCAN on nine mostly stiff crystals without moments, the gap's dE/d ln V was on average 1.0 eV from the measured one and its dE/dP 7 meV per GPa, though a soft crystal's error per GPa can be many times that."}, "notes": ["The remaining notes are on the crystal's structure and ground state.", "In our tests on thirteen oxides of pentavalent V, the gap in r²SCAN was from 13% narrower than the measured one to 30% wider, and more often wider."], "caution": "Some of these results are doubtful; see the notes after them.", "structure": {"cell": {"a": 5.992, "c": 13.728}, "sites": [["Mg", "9d", 0.5, 0, 0.5], ["V", "6c", 0, 0, 0.3759], ["O", "6c", 0, 0, 0.2445], ["O", "18h", 0.154, 0.846, 0.5824]], "relaxed_in": "r²SCAN", "starting_structure": "a calculated one from the Materials Project"}, "values": {"gap_slope_with_pressure_meV_per_GPa": 1.0, "gap_slope_with_log_volume_eV": -0.12, "least_direct_gap_slope_with_log_volume_eV": -0.08, "hydrostatic_bulk_modulus_GPa": 125}, "ground_state": {"method": "r²SCAN", "program": "dft", "energy_above_hull_meV_per_atom": 19, "band_gap_eV": 3.72, "magnetic_order": "none"}, "notes_on_the_results": {"notes": ["With 2% less and more volume (steps of 0.02 in ln V), and the shape and atoms relaxed, the pressure changes by +2.61 and −2.40 GPa, which is a bulk modulus of 125 GPa. Each 1% of volume changes a by 0.37% and c by 0.26%.", "The r²SCAN gap changes by +3 meV when squeezed and by −1 meV when stretched, so dE/d ln V is −0.12 eV and dE/dP is 1.0 meV per GPa. The two sides differ, so that slope is rough.", "The least direct gap changes by +3 meV when squeezed and by −1 meV when stretched, so its dE/d ln V is −0.08 eV and its dE/dP is 0.6 meV per GPa. The two sides differ, so that slope is rough.", "A slope of under 1 eV in the volume is within the method's error, so even its sign is unsure.", "The remaining notes are on the crystal's structure and ground state.", "The crystal lies 19 meV per atom above another structure of this formula, one from the Materials Project in space group Cmce."]}, "run_times": {"this_property": ["r²SCAN relaxation in a fixed cell, 5 runs (13 atoms, 7×7×7 k-mesh): from 6 s (1 step) to 11 s (4 steps) on 16 vCPUs (AMD EPYC), summing to 43 s.", "r²SCAN single point with band energies, 3 runs (13 atoms, 4×4×4 k-mesh, bands at 37 k-points): 9 s each on 4 vCPUs (AMD EPYC), summing to 27 s.", "Together these used 13 vCPU-minutes."]}}